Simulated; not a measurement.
{"formula": "NbAuZnAl", "space_group": "Pmmm", "property": "optical response and colour of a metal", "method": {"name": "r²SCAN", "program": "dft", "known_error": "In our tests on 21 metals, its reflectance near 633 nm missed the measured one by 4 percentage points in the median, but by 19 to 28 in copper, TiN and AuAl₂, and in an earlier test by 38 in VN."}, "notes": ["The spectrum is that of independent particles, without local fields or spin–orbit coupling. The free electrons' damping isn't calculated, but taken as 0.1 eV. The transitions between bands are smeared by 0.1 eV, and their lifetimes, which would smooth peaks and dips, are left out.", "A reflectance is a flat surface's at normal incidence, and the colour is that of its mirror reflection in daylight. They and ε are means over polarisations. The film is free-standing and has that mean ε, and the sunlight is AM1.5G. The sphere is far smaller than the wavelength, and a value for a range is a mean over photon energy.", "r²SCAN puts the filled d bands of Au too high, so any transitions from them begin too low, in a true metal by some tenths of an eV.", "The lowest plasmon is taken as the first energy at which ε₁ rises through zero with an ε₂ under 2, or under 5 if that zero is sharp. The strongest peak of energy loss can lie far higher. Over 8 eV ε₁ often grazes zero, so the plasmon can be many eV wide, and another zero could have counted. Its energy hasn't been tested against measurement."], "structure": {"cell": {"a": 3.795, "b": 4.071, "c": 4.132}, "sites": [["Nb", "1a", 0, 0, 0], ["Au", "1g", 0, 0.5, 0.5], ["Zn", "1d", 0.5, 0, 0.5], ["Al", "1f", 0.5, 0.5, 0]], "relaxed_in": "r²SCAN", "starting_structure": "a calculated one from the Alexandria database"}, "values": {"unscreened_plasma_energy_of_free_electrons_eV": 4.56, "least_unscreened_plasma_energy_over_polarisations_eV": 4.41, "polarisation_of_plasmon_and_onset": "none, as they are those of the mean ε", "lowest_plasmon_eV": 16.42, "interband_onset_eV": null, "reflectance_percent": {"450 nm": 43, "550 nm": 43, "633 nm": 42, "650 nm": 43}, "permittivity_at_633_nm": {"ε1": 5.3, "ε2": 14}, "interband_ε2": {"0.5 eV": 25, "0.75 eV": 25, "1 eV": 19, "1.25 eV": 16, "1.5 eV": 14, "2 eV": 14, "3 eV": 13, "5 eV": 12}, "colour_CIELAB": {"L*": 71, "a*": -1, "b*": 0, "C*": 1}, "sunlight_absorbed_by_an_opaque_piece_percent": 50, "daylight_through_a_10_nm_film_percent": 31, "width_of_hyperbolic_range_eV": 0.0, "absorption_of_a_small_sphere_in_water_um2_per_um3": {"400 to 700 nm": 13, "700 to 1350 nm": 7.7}, "mean_interband_ε2_from_800_to_2500_nm": 20}, "ground_state": {"method": "r²SCAN", "program": "dft", "energy_above_hull_meV_per_atom": 58, "magnetic_order": "none"}, "notes_on_the_results": {"notes": ["The free electrons' plasma energy is 4.56 eV (4.6 along a, 4.6 along b and 4.4 along c). The mean ε₁ first rises through zero at 1.29 eV, but with an ε₂ of 17 that is too damped to count as a plasmon. The lowest zero that is sharp, or has little loss, is the plasmon at 16.42 eV.", "Up to 8 eV, the mean ε₂ of the transitions between bands has local peaks of 26 at 0.6 eV, 15 at 3.3 eV and 15 at 5.5 eV. It is already over 1 at 0.3 eV, the lowest energy that is looked at, so no onset is given. A clear window, in which it stays under 1 just above the plasmon, is looked for only where the plasmon lies under 5 eV.", "At 633 nm, by axis, ε is 6.6 + 10i along a, 4.5 + 13i along b and 4.9 + 19i along c. Depending on the polarisation, it reflects 36% along a, 42% along b and 49% along c, a contrast of 13 points.", "The absorption of a small sphere of it in water has no strong, clear peak between 0.5 and 5 eV, but rises to 34 μm² per μm³ by 5 eV. The sphere's plasmon needs ε₁ near −3.5 and a small ε₂.", "From 4.59 eV to 5.62 eV, ε₁ is negative for one polarisation and positive for another, and that is the widest of several such stretches. But to count as hyperbolic it has to be larger in size than ε₂ in both, and no such range is 0.05 eV wide. Within that stretch it comes nearest at 5.47 eV, where ε is −3.8 + 14i along a, 4.6 + 17i along b and 2.4 + 15i along c."]}, "run_times": {"this_property": ["r²SCAN single point with independent-particle optics (4 atoms, 896 k-points, 448-point k-mesh for the optics, 50 bands, k·p interpolation between the k-points): 29 s on 4 vCPUs (AMD EPYC)."]}}